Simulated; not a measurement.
{"formula": "Ba2LaPaO6", "space_group": "P2_1/c", "property": "effective masses", "method": {"name": "r²SCAN without spin–orbit coupling or phonons, as the bare bands' conductivity masses, averaged over each edge's carriers at 300 K", "program": "The DFT code and BoltzTraP2 26.3.1"}, "notes": ["A carrier's mass is the harmonic mean over directions.", "The distance to the next band is the least at one k-point, among the states within 0.1 eV of the edge.", "A density-of-states mass gives the effective density of states at 300 K, and can lie under the conductivity mass where a band isn't parabolic.", "Values are capped at 50 mₑ. A heavier mass is only rough, and the interpolation's noise can make it far too light.", "In reality an actinide's 5f bands are much changed by spin–orbit coupling and by correlation, which are left out, so the figures for any edge that is made of them are only a rough guide.", "Coordinates of k are in the reciprocal axes of the conventional cell.", "The remaining notes are on the crystal's structure and ground state.", "Few compounds of Pa have been made, so a missing competing phase is likelier than usual.", "Where empty 5f levels set the gap, that in r²SCAN can be far narrower than a hybrid functional's, and we haven't tested it against measurement.", "With spin–orbit coupling a gap in r²SCAN is usually too narrow, so it needn't be nearer the real one than the gap without."], "caution": "Some of these results are doubtful; see the notes after them.", "values": {"electron_mass_mₑ": 35, "electron_masses_by_direction_mₑ": {"at 16° from the normal to the bc plane": 21, "at 16° from c": "over 50", "along b": "over 50"}, "electron_density_of_states_mass_mₑ": 14, "effective_density_of_conduction_states_at_300_K_per_cm3": 1.4e+21, "conduction_bottom_at": "zone-boundary point k = (0.5, 0, 0)", "distance_to_the_next_conduction_band_eV": 0.0, "hole_mass_mₑ": 1.8, "hole_masses_by_direction_mₑ": {"along b": 1.4, "at 9° from a": 1.5, "at 9° from the normal to the ab plane": 2.9}, "hole_density_of_states_mass_mₑ": 2.4, "effective_density_of_valence_states_at_300_K_per_cm3": 9.4e+19, "valence_top_at": "Γ", "distance_to_the_next_valence_band_eV": 0.0}, "structure": {"cell": {"a": 6.307, "b": 6.345, "c": 10.91, "beta": 125.12}, "sites": [["Ba", "4e", 0.2589, 0.031, 0.7498], ["La", "2a", 0, 0, 0], ["Pa", "2d", 0.5, 0, 0.5], ["O", "4e", 0.1737, 0.0279, 0.2636], ["O", "4e", 0.2727, 0.7007, 0.0463], ["O", "4e", 0.3515, 0.225, 0.051]], "relaxed_in": "r²SCAN", "starting_structure": "a calculated one from the Alexandria database"}, "ground_state": {"method": "r²SCAN", "program": "dft", "energy_above_hull_meV_per_atom": 0, "magnetic_order": "none"}, "notes_on_the_results": {"notes": ["Electrons, whose edge lies at the zone-boundary point k = (0.5, 0, 0): 20.7 mₑ at 16° from the normal to the bc plane, 51 at 16° from c and 59 along b, with a harmonic mean of 35.3. Their density-of-states mass, with all bands and valleys, is 14.5 mₑ. At the edge's own wavevector, the next band lies 0.06 eV higher. Among the states within 0.1 eV of the edge, that vertical distance falls to zero."], "on_the_method": {"known_error": "We have no test on bands as narrow as its electrons', whose masses depend strongly on the functional, and whose real carriers often hop as small polarons."}}, "run_times": {"this_property": ["r²SCAN single point with band energies, 5 runs (20 atoms, 36 k-points): from 12 s (bands at 48 k-points) to 35 s (bands at 320 k-points) on 16 vCPUs (AMD EPYC), summing to 2.0 min.", "BoltzTraP2, band interpolation and Boltzmann transport (20 atoms, 10 bands, 565 irreducible k-points): 7 s on 4 vCPUs (AMD EPYC).", "Together these used 32 vCPU-minutes."]}}